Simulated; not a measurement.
{"formula": "C12H11N3OS", "space_group": "P-1", "property": "Bader charges", "method": {"name": "r²SCAN+rVV10, with Bader's analysis of the density", "program": "our DFT code", "known_error": "In our tests on over 100 crystals, our DFT code's and VASP's mean charges of an element differed by 0.01 e in the median, and by about 0.3 e at most, in perchlorates, where our DFT code's match a calculation with all the electrons."}, "notes": ["Sites are numbered by element in the order of the structure's list, and are given only where an element's atoms differ by 0.05 e or more.", "A Bader charge is not an oxidation state: in a salt it's usually smaller, and in an alloy it also counts how the atoms share the space.", "Our own script averages the atoms' charges, and gives any maximum of the density on a bond between two like atoms of a non-metal or metalloid to those atoms.", "The remaining notes are on the crystal's structure and ground state.", "In a crystal of molecules, the gap in r²SCAN+rVV10 was typically 35 to 45% narrower than by G₀W₀ in our tests."], "structure": {"cell": {"a": 3.733, "b": 10.534, "c": 14.204, "alpha": 75.49, "beta": 83.19, "gamma": 79.43}, "sites": [["C", "2i", 0.0028, 0.1752, 0.222], ["C", "2i", 0.0114, 0.3329, 0.7449], ["C", "2i", 0.0592, 0.7303, 0.6397], ["C", "2i", 0.1202, 0.7168, 0.7368], ["C", "2i", 0.1227, 0.1486, 0.4108], ["C", "2i", 0.1654, 0.707, 0.1585], ["C", "2i", 0.184, 0.2297, 0.6908], ["C", "2i", 0.2127, 0.6281, 0.5834], ["C", "2i", 0.2191, 0.8323, 0.1061], ["C", "2i", 0.2425, 0.0481, 0.3619], ["C", "2i", 0.3954, 0.8329, 0.0124], ["C", "2i", 0.4764, 0.7085, -0.0055], ["H", "2i", 0.0491, 0.8184, 0.8529], ["H", "2i", 0.0852, 0.2546, 0.6179], ["H", "2i", 0.1267, 0.1315, 0.7284], ["H", "2i", 0.1388, 0.9198, 0.1354], ["H", "2i", 0.1699, 0.1342, 0.4868], ["H", "2i", 0.2657, 0.6255, 0.7786], ["H", "2i", 0.325, 0.4333, 0.5823], ["H", "2i", 0.3869, 0.953, 0.3995], ["H", "2i", 0.3873, 0.3201, 0.0701], ["H", "2i", 0.4801, 0.2255, 0.6816], ["H", "2i", 0.4603, 0.921, 0.9597], ["O", "2i", 0.3635, 0.6631, 0.5006], ["N", "2i", 0.0115, 0.4592, 0.7117], ["N", "2i", 0.185, 0.0597, 0.2689], ["N", "2i", 0.1894, 0.4988, 0.6227], ["S", "2i", 0.3358, 0.5906, 0.0909]], "relaxed_in": "r²SCAN+rVV10", "starting_structure": "a measured one from the Crystallography Open Database"}, "values": {"mean_charges_e": {"C": 0.22, "H": 0.11, "O": -1.24, "N": -0.99, "S": 0.27}, "charges_of_unlike_sites_e": {"C1": 0.55, "C2": 0.69, "C3": -0.02, "C4": -0.02, "C5": -0.02, "C6": -0.21, "C7": -0.06, "C8": 1.51, "C9": -0.01, "C10": 0.56, "C11": 0.0, "C12": -0.29, "H1": 0.06, "H2": 0.06, "H3": 0.07, "H4": 0.09, "H5": 0.07, "H6": 0.1, "H7": 0.5, "H8": 0.06, "H9": 0.1, "H10": 0.06, "H11": 0.07, "N1": -0.79, "N2": -1.29, "N3": -0.9}, "mean_basin_volumes_Å3": {"C": 9.8, "H": 5.8, "O": 17.0, "N": 14.2, "S": 24.2}}, "ground_state": {"method": "r²SCAN+rVV10", "program": "our DFT code", "energy_above_hull_meV_per_atom": 255, "magnetic_order": "none"}, "notes_on_the_results": {"notes": ["The remaining notes are on the crystal's structure and ground state.", "Its volume ends 7% smaller than in the measured structure from which it began. The calculation leaves out thermal and zero-point expansion."]}, "run_times": {"this_property": ["Our DFT code, r²SCAN+rVV10 single point with Bader charges (56 atoms, 84 k-points): 27 s on 16 vCPUs (AMD EPYC)."]}}